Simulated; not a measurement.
{"series": "Responses to fields and strains: GaN with n Sc on cation sites, in a cell of 48 formula units, as a film at +2% strain", "what_changes": "the number n", "about": "These values are gathered from the members' own records, and the series may have further members that aren't given here. A pair of members is compared in the methods that have both. The methods disagree on it if two put it in opposite orders, each by more than any stated margin, and it's otherwise too close to tell if one is within that margin. Signs are counted likewise. A percentage is null where the mean size is within the margin. Agreement between methods doesn't show that they're right.", "quantities": [{"quantity": "the wurtzite phase's static permittivity along c", "methods_and_checks": ["DFT, for one domain at 0 K, from structures that the learned potential PET-MAD proposed. Each functional has its own relaxations. Against measurements, the static permittivity of stress-free cells in r²SCAN+rVV10 had errors of +0 to +1% (2 values) in GaN."], "members": [{"member": "n = 0 (Ga48N48)", "r²SCAN+rVV10": 10.78, "r²SCAN": 10.85, "PBEsol": 11.48, "LDA": 10.97}, {"member": "n = 4 (Ga44Sc4N48)", "r²SCAN+rVV10": 11.59, "r²SCAN": 11.65, "PBEsol": 12.3, "LDA": 11.83}, {"member": "n = 8 (Ga40Sc8N48)", "r²SCAN+rVV10": 12.49, "r²SCAN": 12.54, "PBEsol": 13.24, "LDA": 12.81}, {"member": "n = 12 (Ga36Sc12N48)", "r²SCAN+rVV10": 13.7, "r²SCAN": 13.71, "PBEsol": 14.52, "LDA": 14.15}, {"member": "n = 16 (Ga32Sc16N48)", "r²SCAN+rVV10": 14.83, "r²SCAN": 14.77, "PBEsol": 15.72, "LDA": 15.42}, {"member": "n = 20 (Ga28Sc20N48)", "r²SCAN+rVV10": 15.99, "r²SCAN": 15.81, "PBEsol": 16.95, "LDA": 16.78}, {"member": "n = 24 (Ga24Sc24N48)", "r²SCAN+rVV10": 19.36, "r²SCAN": 18.67, "PBEsol": 20.66, "LDA": 21.35}], "agreement": {"margin": 0.05, "all methods": {"on_each_member's_sign": {"agree": 7, "disagree": 0}, "on_each_pair's_order": {"agree": 21, "disagree": 0}}, "r²SCAN against r²SCAN+rVV10": {"on_each_member's_sign": {"agree": 7, "disagree": 0}, "on_each_pair's_order": {"agree": 21, "disagree": 0}, "mean_difference": -0.106, "mean_absolute_difference_as_percent_of_the_mean_size": 1.1, "mean_absolute_difference_in_changes_between_members_as_percent_of_their_mean_size": 7.8}, "PBEsol against r²SCAN+rVV10": {"on_each_member's_sign": {"agree": 7, "disagree": 0}, "on_each_pair's_order": {"agree": 21, "disagree": 0}, "mean_difference": 0.876, "mean_absolute_difference_as_percent_of_the_mean_size": 6.2, "mean_absolute_difference_in_changes_between_members_as_percent_of_their_mean_size": 6.6}, "LDA against r²SCAN+rVV10": {"on_each_member's_sign": {"agree": 7, "disagree": 0}, "on_each_pair's_order": {"agree": 21, "disagree": 0}, "mean_difference": 0.653, "mean_absolute_difference_as_percent_of_the_mean_size": 4.6, "mean_absolute_difference_in_changes_between_members_as_percent_of_their_mean_size": 18.4}}}, {"quantity": "the wurtzite phase's e33, in C/m²", "methods_and_checks": ["DFT, for one domain at 0 K, from structures that the learned potential PET-MAD proposed. Each functional has its own relaxations. This quantity wasn't checked against measurements in GaN."], "members": [{"member": "n = 0 (Ga48N48)", "r²SCAN+rVV10": 1.02, "r²SCAN": 0.96, "PBEsol": 0.97, "LDA": 1.03}, {"member": "n = 4 (Ga44Sc4N48)", "r²SCAN+rVV10": 1.34, "r²SCAN": 1.27, "PBEsol": 1.3, "LDA": 1.38}, {"member": "n = 8 (Ga40Sc8N48)", "r²SCAN+rVV10": 1.68, "r²SCAN": 1.59, "PBEsol": 1.64, "LDA": 1.74}, {"member": "n = 12 (Ga36Sc12N48)", "r²SCAN+rVV10": 2.09, "r²SCAN": 1.99, "PBEsol": 2.07, "LDA": 2.2}, {"member": "n = 16 (Ga32Sc16N48)", "r²SCAN+rVV10": 2.47, "r²SCAN": 2.34, "PBEsol": 2.47, "LDA": 2.63}, {"member": "n = 20 (Ga28Sc20N48)", "r²SCAN+rVV10": 2.9, "r²SCAN": 2.72, "PBEsol": 2.91, "LDA": 3.12}, {"member": "n = 24 (Ga24Sc24N48)", "r²SCAN+rVV10": 3.75, "r²SCAN": 3.53, "PBEsol": 3.85, "LDA": 4.16}], "agreement": {"margin": 0.015, "all methods": {"on_each_member's_sign": {"agree": 7, "disagree": 0}, "on_each_pair's_order": {"agree": 21, "disagree": 0}}, "r²SCAN against r²SCAN+rVV10": {"on_each_member's_sign": {"agree": 7, "disagree": 0}, "on_each_pair's_order": {"agree": 21, "disagree": 0}, "mean_difference": -0.121, "mean_absolute_difference_as_percent_of_the_mean_size": 5.6, "mean_absolute_difference_in_changes_between_members_as_percent_of_their_mean_size": 6.1}, "PBEsol against r²SCAN+rVV10": {"on_each_member's_sign": {"agree": 7, "disagree": 0}, "on_each_pair's_order": {"agree": 21, "disagree": 0}, "mean_difference": -0.00571, "mean_absolute_difference_as_percent_of_the_mean_size": 1.7, "mean_absolute_difference_in_changes_between_members_as_percent_of_their_mean_size": 4.9}, "LDA against r²SCAN+rVV10": {"on_each_member's_sign": {"agree": 7, "disagree": 0}, "on_each_pair's_order": {"agree": 21, "disagree": 0}, "mean_difference": 0.144, "mean_absolute_difference_as_percent_of_the_mean_size": 6.6, "mean_absolute_difference_in_changes_between_members_as_percent_of_their_mean_size": 13.7}}}, {"quantity": "the wurtzite phase's d33 with its plane clamped, in pm/V", "methods_and_checks": ["DFT, for one domain at 0 K, from structures that the learned potential PET-MAD proposed. Each functional has its own relaxations. This quantity wasn't checked against measurements in GaN."], "members": [{"member": "n = 0 (Ga48N48)", "r²SCAN+rVV10": 2.81, "r²SCAN": 2.67, "PBEsol": 2.85, "LDA": 2.82}, {"member": "n = 4 (Ga44Sc4N48)", "r²SCAN+rVV10": 4.3, "r²SCAN": 4.08, "PBEsol": 4.4, "LDA": 4.38}, {"member": "n = 8 (Ga40Sc8N48)", "r²SCAN+rVV10": 6.26, "r²SCAN": 5.94, "PBEsol": 6.46, "LDA": 6.49}, {"member": "n = 12 (Ga36Sc12N48)", "r²SCAN+rVV10": 9.17, "r²SCAN": 8.67, "PBEsol": 9.65, "LDA": 9.76}, {"member": "n = 16 (Ga32Sc16N48)", "r²SCAN+rVV10": 13.06, "r²SCAN": 12.2, "PBEsol": 13.91, "LDA": 14.27}, {"member": "n = 20 (Ga28Sc20N48)", "r²SCAN+rVV10": 18.94, "r²SCAN": 17.35, "PBEsol": 20.38, "LDA": 21.36}, {"member": "n = 24 (Ga24Sc24N48)", "r²SCAN+rVV10": 29.92, "r²SCAN": 28.28, "PBEsol": 33.58, "LDA": 33.35}], "agreement": {"margin": 0.05, "all methods": {"on_each_member's_sign": {"agree": 7, "disagree": 0}, "on_each_pair's_order": {"agree": 21, "disagree": 0}}, "r²SCAN against r²SCAN+rVV10": {"on_each_member's_sign": {"agree": 7, "disagree": 0}, "on_each_pair's_order": {"agree": 21, "disagree": 0}, "mean_difference": -0.753, "mean_absolute_difference_as_percent_of_the_mean_size": 6.2, "mean_absolute_difference_in_changes_between_members_as_percent_of_their_mean_size": 6.6}, "PBEsol against r²SCAN+rVV10": {"on_each_member's_sign": {"agree": 7, "disagree": 0}, "on_each_pair's_order": {"agree": 21, "disagree": 0}, "mean_difference": 0.967, "mean_absolute_difference_as_percent_of_the_mean_size": 8.0, "mean_absolute_difference_in_changes_between_members_as_percent_of_their_mean_size": 12.1}, "LDA against r²SCAN+rVV10": {"on_each_member's_sign": {"agree": 7, "disagree": 0}, "on_each_pair's_order": {"agree": 21, "disagree": 0}, "mean_difference": 1.14, "mean_absolute_difference_as_percent_of_the_mean_size": 9.4, "mean_absolute_difference_in_changes_between_members_as_percent_of_their_mean_size": 13.6}}}, {"quantity": "the wurtzite phase's thickness coupling kt², in %", "methods_and_checks": ["DFT, for one domain at 0 K, from structures that the learned potential PET-MAD proposed. Each functional has its own relaxations. This quantity wasn't checked against measurements in GaN."], "members": [{"member": "n = 0 (Ga48N48)", "r²SCAN+rVV10": 2.9, "r²SCAN": 2.6, "PBEsol": 2.7, "LDA": 2.9}, {"member": "n = 4 (Ga44Sc4N48)", "r²SCAN+rVV10": 5.3, "r²SCAN": 4.8, "PBEsol": 5.0, "LDA": 5.4}, {"member": "n = 8 (Ga40Sc8N48)", "r²SCAN+rVV10": 8.7, "r²SCAN": 7.8, "PBEsol": 8.3, "LDA": 9.0}, {"member": "n = 12 (Ga36Sc12N48)", "r²SCAN+rVV10": 13.6, "r²SCAN": 12.4, "PBEsol": 13.5, "LDA": 14.6}, {"member": "n = 16 (Ga32Sc16N48)", "r²SCAN+rVV10": 19.8, "r²SCAN": 17.9, "PBEsol": 19.8, "LDA": 21.6}, {"member": "n = 20 (Ga28Sc20N48)", "r²SCAN+rVV10": 27.9, "r²SCAN": 25.2, "PBEsol": 28.3, "LDA": 31.0}, {"member": "n = 24 (Ga24Sc24N48)", "r²SCAN+rVV10": 39.6, "r²SCAN": 37.7, "PBEsol": 41.4, "LDA": 42.3}], "agreement": {"margin": 0.15, "all methods": {"on_each_member's_sign": {"agree": 7, "disagree": 0}, "on_each_pair's_order": {"agree": 21, "disagree": 0}}, "r²SCAN against r²SCAN+rVV10": {"on_each_member's_sign": {"agree": 7, "disagree": 0}, "on_each_pair's_order": {"agree": 21, "disagree": 0}, "mean_difference": -1.34, "mean_absolute_difference_as_percent_of_the_mean_size": 8.0, "mean_absolute_difference_in_changes_between_members_as_percent_of_their_mean_size": 6.6}, "PBEsol against r²SCAN+rVV10": {"on_each_member's_sign": {"agree": 7, "disagree": 0}, "on_each_pair's_order": {"agree": 21, "disagree": 0}, "mean_difference": 0.171, "mean_absolute_difference_as_percent_of_the_mean_size": 2.7, "mean_absolute_difference_in_changes_between_members_as_percent_of_their_mean_size": 4.9}, "LDA against r²SCAN+rVV10": {"on_each_member's_sign": {"agree": 7, "disagree": 0}, "on_each_pair's_order": {"agree": 21, "disagree": 0}, "mean_difference": 1.29, "mean_absolute_difference_as_percent_of_the_mean_size": 7.6, "mean_absolute_difference_in_changes_between_members_as_percent_of_their_mean_size": 9.6}}}, {"quantity": "the wurtzite phase's C33, in GPa", "methods_and_checks": ["DFT, for one domain at 0 K, from structures that the learned potential PET-MAD proposed. Each functional has its own relaxations. Against measurements, the stiffness of stress-free cells in r²SCAN+rVV10 had errors of −2 to +5% (5 values) in GaN."], "members": [{"member": "n = 0 (Ga48N48)", "r²SCAN+rVV10": 362.0, "r²SCAN": 359.0, "PBEsol": 343.0, "LDA": 367.0}, {"member": "n = 4 (Ga44Sc4N48)", "r²SCAN+rVV10": 312.0, "r²SCAN": 310.0, "PBEsol": 295.0, "LDA": 314.0}, {"member": "n = 8 (Ga40Sc8N48)", "r²SCAN+rVV10": 268.0, "r²SCAN": 268.0, "PBEsol": 253.0, "LDA": 268.0}, {"member": "n = 12 (Ga36Sc12N48)", "r²SCAN+rVV10": 228.0, "r²SCAN": 229.0, "PBEsol": 215.0, "LDA": 225.0}, {"member": "n = 16 (Ga32Sc16N48)", "r²SCAN+rVV10": 189.0, "r²SCAN": 192.0, "PBEsol": 178.0, "LDA": 185.0}, {"member": "n = 20 (Ga28Sc20N48)", "r²SCAN+rVV10": 153.0, "r²SCAN": 157.0, "PBEsol": 143.0, "LDA": 146.0}, {"member": "n = 24 (Ga24Sc24N48)", "r²SCAN+rVV10": 125.0, "r²SCAN": 125.0, "PBEsol": 115.0, "LDA": 125.0}], "agreement": {"margin": 1.5, "all methods": {"on_each_member's_sign": {"agree": 7, "disagree": 0}, "on_each_pair's_order": {"agree": 21, "disagree": 0}}, "r²SCAN against r²SCAN+rVV10": {"on_each_member's_sign": {"agree": 7, "disagree": 0}, "on_each_pair's_order": {"agree": 21, "disagree": 0}, "mean_difference": 0.429, "mean_absolute_difference_as_percent_of_the_mean_size": 0.8, "mean_absolute_difference_in_changes_between_members_as_percent_of_their_mean_size": 2.9}, "PBEsol against r²SCAN+rVV10": {"on_each_member's_sign": {"agree": 7, "disagree": 0}, "on_each_pair's_order": {"agree": 21, "disagree": 0}, "mean_difference": -13.6, "mean_absolute_difference_as_percent_of_the_mean_size": 5.8, "mean_absolute_difference_in_changes_between_members_as_percent_of_their_mean_size": 4.1}, "LDA against r²SCAN+rVV10": {"on_each_member's_sign": {"agree": 7, "disagree": 0}, "on_each_pair's_order": {"agree": 21, "disagree": 0}, "mean_difference": -1.0, "mean_absolute_difference_as_percent_of_the_mean_size": 1.3, "mean_absolute_difference_in_changes_between_members_as_percent_of_their_mean_size": 4.6}}}]}